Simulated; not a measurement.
{"material": "amorphous As₂₀S₄₀Se₄₀", "nominal_atomic_percent": {"As": 20.0, "S": 40.0, "Se": 40.0}, "how_its_cells_were_made": "A learned potential (a NEP) cooled 6 melts of about 100 atoms (starting temperature 1200 K) at 0.7 K/ps, under 0.3 GPa, and another, PET-MAD, annealed them. VASP, in r²SCAN+rVV10 without spin, then relaxed each glass's atoms and volume at 0 K. The melts were cooled under a load, which was chosen to bring six trial glasses near their measured densities. So fast a quench leaves more disorder than a real glass has, and the composition may really crystallise or unmix.", "cell": "Number 3 of 6. One cell's values scatter about the glass's.", "atoms_in_the_cell": {"As": 20, "S": 40, "Se": 40}, "structure": {"method": "A learned potential's quench, last relaxed in r²SCAN+rVV10 by our DFT code.", "cubic_cell_side_angstrom": 14.092, "positions_angstrom": {"As": [[13.55, 11.27, 12.4], [12.77, 5.97, 3.42], [7.59, 4.16, 10.61], [2.63, 0.46, 6.8], [7.61, 7.61, 12.56], [4.18, 13.11, 1.63], [10.95, 3.74, 1.4], [12.36, 13.06, 9.65], [8.22, 8.53, 5.07], [8.54, 1.79, 3.6], [0.42, 9.08, 4.83], [7.82, 1.1, 11.94], [8.63, 12.4, 9.73], [10.9, 13.42, 4.29], [0.38, 3.36, 1.79], [12.81, 4.51, 7.45], [5.39, 7.5, 3.91], [0.57, 14.06, 0.62], [13.27, 6.66, 10.21], [12.62, 3.25, 10.56]], "S": [[7.75, 13.16, 5.45], [8.09, 4.81, 8.49], [12.26, 2.53, 8.41], [7.69, 3.01, 7.58], [12.12, 0.28, 11.53], [5.51, 10.32, 11.56], [1.46, 7.45, 7.49], [9.05, 2.41, 10.6], [2.37, 0.58, 13.32], [7.29, 13.98, 8.8], [11.98, 6.26, 12.05], [13.79, 1.44, 11.22], [10.16, 1.26, 5.14], [11.67, 5.98, 8.75], [5.75, 8.29, 11.35], [1.82, 9.08, 10.92], [0.74, 6.95, 5.59], [5.7, 2.87, 7.87], [3.94, 5.21, 12.08], [4.53, 9.33, 7.38], [6.51, 9.5, 3.93], [12.27, 9.37, 4.5], [11.08, 6.18, 4.97], [8.33, 5.5, 2.88], [9.56, 3.81, 13.7], [9.01, 13.26, 11.82], [2.02, 2.58, 13.04], [6.1, 2.16, 1.57], [11.18, 9.44, 0.72], [4.55, 12.72, 3.94], [11.81, 10.47, 6.19], [7.91, 9.57, 13.65], [6.78, 0.72, 4.69], [1.82, 6.76, 2.28], [4.07, 1.95, 2.27], [0.29, 9.12, 12.33], [11.54, 0.23, 2.25], [1.34, 2.2, 6.13], [13.15, 3.75, 3.66], [10.94, 8.01, 11.91]], "Se": [[9.11, 7.85, 10.66], [0.73, 13.02, 6.66], [12.79, 2.81, 0.12], [3.61, 7.18, 7.48], [10.54, 9.22, 7.51], [8.81, 12.23, 3.75], [10.36, 13.39, 8.39], [3.62, 3.97, 2.94], [10.7, 13.05, 0.68], [2.48, 4.04, 6.51], [1.12, 12.29, 11.01], [4.08, 3.59, 13.51], [5.54, 12.8, 8.22], [1.46, 11.96, 1.26], [6.43, 6.19, 2.06], [3.96, 13.2, 9.88], [1.29, 6.28, 0.21], [4.42, 3.99, 5.16], [7.89, 3.99, 4.47], [5.19, 11.0, 1.04], [6.69, 6.77, 5.79], [11.79, 10.99, 10.72], [8.84, 1.73, 0.04], [9.09, 8.87, 1.28], [10.88, 4.28, 6.01], [3.22, 7.06, 13.18], [1.11, 10.52, 9.42], [3.06, 11.16, 4.24], [5.54, 2.95, 10.13], [1.02, 1.19, 2.66], [3.0, 10.71, 6.93], [0.5, 4.65, 10.36], [8.35, 9.91, 7.04], [11.73, 11.19, 1.85], [0.93, 8.84, 2.45], [11.63, 6.04, 1.29], [6.36, 14.09, 1.0], [1.01, 12.47, 4.36], [2.68, 0.99, 9.13], [3.97, 10.66, 13.12]]}}, "density": {"method": "The volume that VASP's r²SCAN+rVV10 gave after the learned potential's quench.", "known_error": "It was about 4% under the measured density in 32 chalcogenide glasses and films.", "g_per_cm3": 3.52}, "thermal_conductivity": {"method": "Calculated by the harmonic theory of Allen and Feldman, in r²SCAN+rVV10 without spin, by our plane-wave PAW DFT code. That relaxed the cell's atoms again at its volume, to 0.003 eV/Å, and found its force constants by perturbation theory, at 300 eV and Γ. They were interpolated to 4×4×4 wavevectors, with the long-ranged forces of the Born charges. A mode's diffusivity sums its couplings to the others by the heat flux, and we gave that sum's delta function a Gaussian's standard deviation of 0.47 meV, which is four spacings of the lower half of the modes. The modes have Bose–Einstein statistics, and the structure is frozen at every temperature. Anharmonicity, the long free paths of sound waves, any electrons' heat and a film's interfaces are left out.", "known_error": "It usually reads low, and it failed its check on changes. For about 35 chalcogenide glasses and films at room temperature, it gave a median of about 0.75 of the measured value, and 0.6 to 1.15 for eight in ten. Most bulk selenides read about 0.7, as did Ge₂Sb₂Te₅, the best-measured film, while one laboratory's films and two Te-rich glasses mostly read high. It followed the changes among bulk Ge–Ga–Se glasses, but among like tellurides it did worse than assuming none. Other temperatures are unchecked, and many such glasses soften or crystallise below 600 K.", "at_300_k_w_per_m_k": 0.131, "along_x_y_and_z_at_300_k_w_per_m_k": [0.138, 0.137, 0.118], "by_temperature_w_per_m_k": {"100 K": 0.121, "150 K": 0.127, "200 K": 0.129, "250 K": 0.13, "300 K": 0.131, "400 K": 0.132, "500 K": 0.132, "600 K": 0.132}}, "dielectric_response": {"method": "Perturbation theory in r²SCAN+rVV10 by our DFT code, on one shifted k-point, with the ions' part from the harmonic modes at Γ. One soft mode can dominate that part in a cell.", "known_error": "These weren't checked against measurements, and defect levels in a quenched cell's gap can inflate them. In 99 chalcogenide cells the electronic constant was a median 6% above that of a method in VASP, and the static one 9%.", "electronic_dielectric_constant": 6.95, "static_dielectric_constant": 9.99, "mean_born_charges_e": {"As": 1.66, "S": -0.54, "Se": -0.29}}, "run_times": ["r²SCAN+rVV10 relaxation, perturbation theory with a field and Allen–Feldman sums in our DFT code (100 atoms): 789 s on 16 vCPUs (AMD EPYC)."]}